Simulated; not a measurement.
{"formula": "Er2Te4O11", "space_group": "C2/c", "property": "relaxed structure and formation energy", "method": {"name": "r²SCAN", "program": "our DFT code", "known_error": "On compounds of trivalent lanthanides with 4f in the core in our tests, it missed measured volumes by 1.5% and five formation enthalpies by 0.1 eV per atom on average. Its competing phases and elements may have used one too. Put on one zero, their energies agreed within 0.13 meV per atom in nine of ten, but about one magnetic run in fifty ended in another state."}, "notes": ["A learned potential took the relaxation's first steps, and DFT finished it. No distortion of lower symmetry was looked for, except any that an order of spins or orbitals brings, so the crystal may be unstable against one.", "The values with spin–orbit coupling rest on a further run, with no atom moved. All the others leave it out. In our tests on six compounds, our DFT code and VASP differed by 0.01 eV per atom on average in the coupling's effect on the formation energy.", "The hull is built from a list of measured and predicted phases of these elements, in the same method. Most of those were relaxed by a learned potential and then loosely by DFT, which in a few left the potential's cell as it was.", "A label such as Te1 counts that element's sites, in the structure's order.", "Our list of phases has no other structure of this formula, so none was compared.", "Er is calculated as trivalent, with its 4f electrons held in the core, so their moment and levels are left out. Its PAW file is pslibrary's, regenerated with an added f projector that was set by agreement with VASP.", "Holding 4f in the core leaves false steps in formation energy from one lanthanide to the next. In our tests against measurement, and relative to La₂O₃, the sesquioxides in plain r²SCAN are bound too weakly by 0.4 eV for each Pr, 0.25 for Nd and 0.1 for Sm, and too strongly by up to 0.1 for Tb to Er and 0.2 for Tm. Gd's and Lu's, with 4f in the valence, are 0.15 and 0.2 too weak on that scale. The steps are smaller in alloys. The energy above the hull mostly cancels these steps. A frozen 4f shell overstates the lanthanides' contraction. In our r²SCAN tests against measured cells, insulators' volumes were typically 2% too large with Pr or Nd and 1 to 2% too small with Dy to Tm, against 0.5% too large with Y, La or Lu.", "The gap in r²SCAN is usually too narrow, but the 4f levels that are left out, above all Pr's and Tb's, can really lie inside a wide gap, and make the real one narrower still.", "Its values with spin–orbit coupling are our DFT code's without it, plus the changes that VASP finds in r²SCAN, since our DFT code can't add it with our PAW files that hold 4f electrons in the core."], "values": {"formation_energy_eV_per_atom": -2.016, "energy_above_hull_meV_per_atom": 0, "band_gap_eV": 3.81, "gap_is_direct": false, "least_direct_gap_eV": 3.91, "density_g_per_cm3": 6.99, "volume_Å3_per_atom": 14.26, "magnetic_order_without_4f_moments": "none", "formation_energy_with_spin_orbit_eV_per_atom": -2.002, "band_gap_with_spin_orbit_eV": 3.77, "least_direct_gap_with_spin_orbit_eV": 3.88, "dimensions_of_bonding": 3, "is_polar": false, "nearest_neighbours_Å": {"Te–O": 1.84, "Er–O": 2.22}, "neighbours": {"Er": "8 O at 2.22 to 2.49 Å", "Te1": "4 O (3 at 1.84 to 2.01 and 1 at 2.30 Å)", "Te2": "3 O (1 at 1.87, 1 at 1.88 and 1 at 1.91 Å) [TeO₃ trigonal pyramid]", "O1": "2 Te at 2.01 Å (142° apart)", "O2, O3 and O5": "1 Te at 1.87 to 1.91 Å and 2 Er at 2.22 to 2.49 Å", "O4": "1 Te at 1.84 Å and 1 Er at 2.25 Å", "O6": "2 Te at 1.91 and 2.30 Å and 1 Er at 2.41 Å"}, "shortest_distances_of_other_pairs_Å": {"Er–Er": 3.72}, "lowest_mixture_of_other_formulas": [{"formula": "Er2Te5O13", "space_group": "P-1", "share_of_atoms": 0.84, "formation_energy_eV_per_atom": -1.876, "structure_is_from": "the Materials Project"}, {"formula": "Er2TeO6", "space_group": "P2_12_12_1", "share_of_atoms": 0.151, "formation_energy_eV_per_atom": -2.833, "structure_is_from": "the Materials Project"}, {"formula": "Te", "share_of_atoms": 0.008}], "energy_above_that_mixture_meV_per_atom": -11}, "measured": ["Measured at an unlisted temperature: a = 12.356 Å, b = 5.097 Å, c = 15.996 Å and β = 106.15° (Shen and Mao, Journal of Alloys and Compounds 385, 86, 2004; COD 1534819). The relaxed volume is 0.2% larger. In the measured cell, the relaxed fractional coordinates put every atom within 0.05 Å of its measured place.", "Measured: volume 14.23 Å³/atom (diffraction)."], "structure": {"cell": {"a": 12.316, "b": 5.091, "c": 16.062, "beta": 105.72}, "sites": [["Er", "8f", 0.1186, 0.2487, 0.0362], ["Te", "8f", 0.1215, 0.2198, 0.6977], ["Te", "8f", 0.1281, 0.2188, 0.3749], ["O", "4e", 0, 0.6512, 0.25], ["O", "8f", 0.0235, 0.0793, 0.5944], ["O", "8f", 0.07, 0.3927, 0.456], ["O", "8f", 0.1467, 0.4426, 0.1659], ["O", "8f", 0.208, 0.0469, 0.9474], ["O", "8f", 0.2462, 0.0624, 0.6256]], "relaxed_in": "r²SCAN", "before_relaxation": {"source": "a measured one from the Crystallography Open Database", "space_group": "C2/c", "cell": {"a": 12.356, "b": 5.097, "c": 15.996, "beta": 106.15}, "sites": [["Er", "8f", 0.1191, 0.2476, 0.0366], ["Te", "8f", 0.1217, 0.223, 0.6997], ["Te", "8f", 0.1276, 0.2213, 0.3734], ["O", "4e", 0, 0.6472, 0.25], ["O", "8f", 0.0246, 0.0825, 0.5957], ["O", "8f", 0.0694, 0.3922, 0.4549], ["O", "8f", 0.1491, 0.4411, 0.1687], ["O", "8f", 0.2077, 0.0449, 0.9465], ["O", "8f", 0.2487, 0.0599, 0.628]]}}, "notes_on_the_results": {"notes": ["Through its 8 O, Er shares edges with 3 Er and 1 Te, and corners with 7 Te. Through its 4 O, Te1 shares an edge with 1 Er, and corners with 2 Er and 2 Te (Te–O–Te 117 to 142°). Through its 3 O, Te2 shares corners with 5 Er and 1 Te (Te–O–Te 117°).", "The formation energy is relative to hcp Er (taken without spin, though weak 5d moments would lower that metal by about 20 meV per atom in r²SCAN with 4f frozen), trigonal Te and O₂ molecules.", "The relaxed crystal is itself among the listed phases, one from the Materials Project, and the Materials Project or the COD lists a sample in its space group.", "No moments survive from a start with parallel spins.", "The band gap is indirect, from Γ to a point near k = (1, 0.4, 0). The least direct gap lies at a point near k = (1, 0.4, 0). Here k is in the reciprocal axes of the conventional cell.", "In VASP's r²SCAN, the gap with spin–orbit coupling is 3.75 eV, against 3.79 eV without it."]}, "run_times": {"relaxation_and_ground_state": ["The learned potential PET-OMat, first guess at the structure, which DFT may not use (34 atoms): 10 s on 4 vCPUs (Intel Xeon).", "Our DFT code, r²SCAN single point (34 atoms, 25 k-points, spin-polarised): 13 s on 16 vCPUs (AMD EPYC).", "Our DFT code, r²SCAN single point (34 atoms, 108 k-points): 44 s on 4 vCPUs (Intel Xeon 6975P-C).", "Our DFT code, r²SCAN relaxation (34 atoms, 25 k-points, 8 steps): 53 s on 4 vCPUs (Intel Xeon 6975P-C).", "Our DFT code, r²SCAN single point with band energies, 2 runs (34 atoms, 25 k-points): 19 s (bands at 48 k-points) and 25 s (bands at 46 k-points) on 16 vCPUs (AMD EPYC)."]}}